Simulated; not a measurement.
{"formula": "Y3ReO7", "space_group": "C222_1", "property": "surface energy and band edges", "of": {"face": "(0 0 1)", "terminations": ["Y2O3, with O at 1.57 Å beneath it as cut", "O, with O at 0.11 Å and YRe at 0.28 Å beneath it as cut"]}, "method": {"name": "r²SCAN on a slab, with HSE06 for the band edges that are marked so", "program": "dft"}, "notes": ["The cut breaks 15.3 Y–O (2.28 to 2.39 Å) and 2.6 Re–O (2.00 Å) bonds per nm², for the two new faces together.", "The slab's two sides differ, so its energy and stress are their means, and any pair of numbers is in the order of the terminations.", "The slab is bare and stoichiometric. A learned potential (PET-OMat) chose its cut and starting positions, from which r²SCAN relaxed it, with its middle held.", "The values leave out spin–orbit coupling.", "The remaining notes are on the crystal's structure and ground state.", "The magnetic orders were compared without spin–orbit coupling, which is strong on Re, and can change which is lowest.", "r²SCAN can choose the wrong magnetic order, or give one to a crystal that really has none."], "caution": "Some of these results are doubtful; see the notes after them.", "structure": {"cell": {"a": 7.478, "b": 10.467, "c": 7.395}, "sites": [["Y", "4a", 0.0379, 0, 0], ["Y", "8c", 0.2321, 0.2676, 0.7569], ["Re", "4a", 0.502, 0, 0], ["O", "4b", 0, 0.13, 0.25], ["O", "4b", 0, 0.5727, 0.25], ["O", "4b", 0, 0.8631, 0.25], ["O", "8c", 0.1748, 0.3705, 0.038], ["O", "8c", 0.2029, 0.378, 0.4762]], "relaxed_in": "r²SCAN", "starting_structure": "a calculated one from the Materials Cloud three-dimensional crystals database, as copied in the data set Massive Atomic Diversity", "slab": {"atoms": 66, "thickness_A": 22.2, "surface_cell": {"a": 6.43, "b": 6.43, "gamma": 108.9}}}, "values": {"mean_surface_energy_J_per_m2": null, "ionisation_energy_eV": null, "electron_affinity_eV": null}, "ground_state": {"method": "r²SCAN", "program": "dft", "energy_above_hull_meV_per_atom": 24, "magnetic_order": "antiferromagnetic"}, "notes_on_the_results": {"notes": ["The slab, or the cell that it's set against, may not have kept the crystal's state of spins and orbitals, since the slab has under a quarter of that cell's gap. So its figures are unreliable, and none is given as a value.", "The remaining notes are on the crystal's structure and ground state.", "Without a U, the gap in r²SCAN of a compound with moments on an open d shell can be several times too narrow."], "on_the_method": {"known_error": "None applies, since it gives no value."}}, "run_times": {"this_property": ["The learned potential PET-OMat, first guess at the structure, which DFT may not use (22 atoms): 10 s on 4 vCPUs (AMD EPYC).", "The learned potential PET-OMat, screening and relaxations of candidate slabs, 5 runs: from 83 s (at most 96 atoms, 1 face) to 13 min (at most 96 atoms, 13 faces) on 16 vCPUs (AMD EPYC), summing to 22 min.", "r²SCAN relaxation in a fixed cell, 4 runs (spin-polarised, cell with vacuum): from 2.4 min (44 atoms, 16 k-points, 8 steps) to 3.8 min (132 atoms, 6 k-points, 7 steps) on 16 vCPUs (AMD EPYC), summing to 13 min.", "r²SCAN single point, 22 runs (spin-polarised): from 24 s (22 atoms, 5×5×5 k-mesh) to 15 min (132 atoms, 15 k-points, cell with vacuum) on 16 vCPUs (AMD EPYC), summing to 86 min.", "r²SCAN single point, 3 runs (spin-polarised, cell with vacuum): from 9.9 min (110 atoms, 54 k-points) to 20 min (132 atoms, 45 k-points) on 32 vCPUs (AMD EPYC), summing to 46 min.", "r²SCAN single point with band energies, 3 runs (spin-polarised): from 14 s (22 atoms, 64 k-points, bands at 1 k-point) to 7.5 min (132 atoms, 12 k-points, bands at 14 k-points, cell with vacuum) on 16 vCPUs (AMD EPYC), summing to 11 min.", "r²SCAN single point with band energies (22 atoms, 36 k-points, bands at 1 k-point, spin-polarised): 36 s on 4 vCPUs (AMD EPYC).", "HSE06 single point with band energies (22 atoms, 36 k-points, bands at 2 k-points, spin-polarised): 77 s on 16 vCPUs (AMD EPYC).", "HSE06 single point, 2 runs (spin-polarised, cell with vacuum): 3.9 min (44 atoms, 9 k-points) and 16 min (88 atoms, 6 k-points) on 16 vCPUs (AMD EPYC).", "Together these used 65 vCPU-hours.", "These runs were for 6 cuts of its faces together."]}}